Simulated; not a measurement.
{"film": "TiSi2", "face": "C54-TiSi₂(131)", "precursor": "Ti(CH3)2Cp2", "co_reactants": ["SiH2I2"], "abbreviations": {"CpH": "cyclopentadiene, C5H6", "Cp": "cyclopentadienyl, C5H5"}, "about": "A calculated cycle of thermal atomic layer deposition (ALD), in growth on one face of the film itself, so it says nothing of nucleation on another material. Its values are calculated, and use a measurement only where they say so. The precursor and the process may never have been tried, and volatility wasn't calculated. * marks an adsorbed species, (g) a gas and (s) a solid. Formulas show which atoms are joined, and no multiple bonds.", "caveat": "In rev-vdW-DF2's tests of this slab with Cl, CO and an adatom, a finer k-mesh than the energies' moved an energy of adsorption by up to 0.01 eV (0.8%), a wider cell (where the site was the same) by 0.008 eV (0.5%), and more held layers by 0.01 eV (0.7%), where the percentages are of those energies' mean size. By rev-vdW-DF2's static energies this ending would take up more Si even at the film's Si-poor limit, so a lone fragment here binds to a face that would probably be partly covered. The film is taken to be this form of the crystal, though it may grow in another, or be amorphous.", "series": ["Thermal ALD on C54-TiSi₂(131) with SiH2I2, in which the metal's precursor changes", "Thermal ALD on C54-TiSi₂(131) from Ti(CH3)2Cp2, in which the co-reactant changes", "Thermal ALD from Ti(CH3)2Cp2 and SiH2I2, in which the film or its face changes"], "conditions": "Ti(CH3)2Cp2 at 10 Pa for 2 s, then SiH2I2 at 100 Pa for 10 s, each followed by 5 s in vacuum.", "method": {"slab": "The slab was cut from the crystal at rev-vdW-DF2's lattice (a = 4.805, b = 8.267, c = 8.541 Å), and is 7.5 Å thick, with its lowest 50% of atoms held and Si and Ti outermost. In rev-vdW-DF2 its surface energy is 10% above that of the lowest face that was tried, (111), at chemical potentials midway between those of the film's equilibria with its two neighbouring solids.", "dft": "Plane-wave PAW DFT in our DFT code. Each adsorbed fragment and each step was calculated alone on a slab about 11 to 14 Å wide. Learned potentials proposed poses and paths, and rev-vdW-DF2 gave the structures and the adsorbates' harmonic vibrations. r²SCAN+rVV10, optB88-vdW and RPBE are single points on those. optB88-vdW is close kin to rev-vdW-DF2, so their agreement shows little. RPBE has no dispersion, and can leave a molecule unbound on those structures, which acts as a false barrier to its landing, so its kinetics means little for bulky precursors.", "network": "The steps were listed by rule: the loss of each ligand, the scissions of small fragments, chosen transfers of H and of ligands, and the ways to volatile products. A step outside that list may be faster. A metal complex or silane that any of our cycles doses is taken only in the pose in which it lands, even where a step makes it on the face. Some have a form that is lower by 0.2 to about 2 eV, so such a step can be far too slow. A larger ligand breaks down only by the one or two routes that a rough search with the learned potential PET-MAD found easiest, and takes H in one order. That choice matters: for one Ru precursor, adding other cycles' carbon fragments cut the growth 7 to 600 times, and the precursor's own deposition thousands of times.", "rates": "Harmonic transition-state theory, on the adsorbates' own modes less a saddle's lowest, with those under 50 cm⁻¹ raised to that, and ideal gases with their full entropy. There's no tunnelling, and equivalent paths count once. Diffusion and a molecule's landing in its adsorbed state are assumed to have no barrier. An atom joins or leaves a solid, with no barrier, as a bare adatom. On a flat face a lone one usually lies well above the solid, so the last ligand may leave more easily at a real step or island. A metal atom can also do so with one of the face's O, as at a kink, and in a further run with one halogen. Either can give etching, which may or may not be real. Where DFT's layers of a compound film's own elements, or of Al or Zn, gather into islands, atoms also pass straight between those and the solids, which can speed etching as well as growth, though a step's values are a lone adatom's. Other atoms first have to leave theirs.", "simulation": "Our own mean-field rate equations, with 15 sites a nm² and nothing fitted to measurements, ran from the clean face for up to 100 cycles. Residues can go on building up for thousands, so even a growth that isn't marked as still changing may later fall, or stop. By-products never return, one with a metal, Si or B but no C or H leaves no faster than its vapour pressure in that functional allows (where it isn't also a reactant, and the calculated solids and 100 Pa of O2 can make it up; RPBE's is often many powers of ten above the others', and can give false etching), and the face keeps its structure. In a cycle, residues stay on top and block the face, and a solid that their chemical potentials favour is only noted. The precursor was also run by itself, on the steps that all its cycles on this face share, and once more with its metal's carbides, nitrides, oxides and phosphides free to grow and one atomic layer of the film within reach. Any carbon of its own can also become graphite, with no barrier, in a third such run, and in no other. In those three its own O, and its N except on a nitride, are crowded as its other fragments are. No other solid has a surface of its own, so the model can miss the growth of an oxide that ends a real window. The cycles ended sooner only where they repeated exactly, or were very slow to integrate. Any others are marked as still changing if their deposit varied by over 5% plus 0.005 atoms a nm² in the last 30, unless they swing. A swing's mean can depend on the time steps. The metal and each calculated compound of the film's two elements can grow, with no barrier to nucleation or to mixing, though a bare metal atom reaches a compound only through its pure solid, and one atomic layer of the earlier film can react in each cycle, or in the whole of a reactant's run by itself. Many windows rest on that depth. Si or B that nothing takes up stays adsorbed, so its dose limits itself by assumption. Bare foreign adatoms that are under 1e-20 a site name no solid, unless the face also holds islands of them, or bare carbon chains. A gas whose solids weren't calculated is assumed to have another halide's vapour pressure: TiI3 takes TiBr3's and TiI4 takes TiBr4's. In rev-vdW-DF2 at 300 °C, 37 pairs of one metal's like chlorides, bromides and iodides, of which at least one was under 100 Pa, differed by a mean 0.8 powers of ten (6% of the free energy of vaporisation), and Mo's and Rh's fluorides by up to 4.", "crowding": "A fragment's binding weakens as in DFT's layers of it, or of one with the same two or more atoms other than H, and steeply beyond the densest, which a small cell can make too sharp for a large ligand. Any other, and NH3, is raised by the layer's spreading pressure times its van der Waals footprint, and if it's volatile by at most its binding. Any attraction in DFT's layers is left out, unless single atoms gather into islands. A gas with a calculated vapour pressure counts as volatile above 1e-4 Pa, a sharp switch that can itself start or stop the growth. Only this cycle's own layers lend their curves, so another cycle on this face may crowd the same fragment differently. A molecule that may lie on top of the layer takes almost no room, so one that evaporates slowly can pile up past a layer. A metal complex's saddle is raised as its reactants are, and any other by the mean of its two sides. There are no hydrogen bonds between unlike species, so NH3 and H2O are hindered too much. In 5678 of our rev-vdW-DF2 calculations of a fragment or a saddle in a layer of another, made after this rule was chosen, the mean rise was 0.52 eV, and 0.80 eV by this rule, whose mean error was 0.50 eV (77% of the rises' mean size). 40% of those layers were of O, CO, Cl or F, and 75% on pure metals. A full layer can jam, since a step's products need their whole size in it, which can give a false lack of growth. Growth can be very sensitive to those sizes: making one residue 7% smaller cut one cycle's a hundredfold, and giving fragments that differ only in H their own sizes, in place of one, moved some onsets by over 200 K, in several functionals alike. The model also assumes that H crowds only H, that bare metal atoms crowd only each other, that a co-reactant's own O, N, halogen, Si, B, Al or Zn species crowd only each other (but for O beside a halide or oxide precursor), and that all the rest crowd each other. In DFT's layers those groups do crowd each other. The assumption stands in for a real layer's defects and for reactions on top of it, so the groups' amounts can add up to more than a real face holds. One further run has a single group. Where a layer was calculated in two cells, and its lone fragment binds more strongly in the wider one than in the narrower, that gain is left out, as is any smaller repulsion."}, "checks_against_measurements": ["This model missed our pass mark against published processes (70% of each outcome right, and temperatures within 50 K, better than guessing their median and 75% in order). So did an earlier version, whose cases guided its changes. It ran at its own doses, on flat faces, and is fitted to no case, but wasn't built blind to any. Growth counted, self-limited or not, at any temperature that the paper tried, unless one foreign solid stayed favoured. The figures are rev-vdW-DF2's. Its new cases are too few for a pass. Of 6 processes that grew the metal, it grew it in 3, but all of those are just old cases with one more dose. In 6 that grew an oxide or a nitride, it grew no metal, but nothing else either. For 7 precursors, its temperatures of decomposition were a mean 219 K from the published ones (42% of the absolute temperature; +162 K with its sign), or 120 K (23%; +40 K) if their carbon can become graphite, against 85 K for guessing their median. Many of the published ones are only upper bounds, and one is disputed. On the old cases, which are no test of the changes, it grew the metal in 19 of the 24 that did (RPBE in 4, and rev-vdW-DF2 in 2 if every adsorbate crowds every other), and wrongly in 3 of the 11 that didn't. It was off by 78 K (16%; +58 K) in 18 lowest reported temperatures of growth, against 47 K for guessing, and by 267 K (50%; +255 K) in 8 of decomposition, or 126 K (24%; +37 K) with graphite, against 86 K. Temperatures outside 50 to 650 °C count as those ends, and without graphite 9 of the 15 precursors didn't decompose below 650 °C. Most of the processes that grew the metal burn the ligands of Ru, Rh or Ir, and none confirms the model's growth from a chloride, or of a silicide or an aluminide.", "The model also missed our pass mark on published processes for Co, Cu, Ni, Pt, W and four nitrides, with no silicide or aluminide among them. They were listed beforehand, but the model was then changed after runs on closely related cycles, and a few weren't calculated. In rev-vdW-DF2 it grew the metal in 13 of 15 that did (7 if every adsorbate crowds every other, and 4 in RPBE), though two of those were only a Cu precursor's own decomposition. The count stayed at 13 until more of nitrogen's steps were added, which made it 14, but that came after these results had been seen, so the gain is no test. It grew the metal in just 2 of 12 more that had been set aside as poorer tests. It grew a conducting nitride in 2 of 10 that did, and only from 450 °C. Of 28 that gave an oxide, another nitride or nothing, it wrongly grew the conductor in 11 (4 with that crowding), and nothing in 14. With O₂ or O₃ as the only co-reactant, all 12 processes of Co, Cu, Ni and W really gave oxides, but it gave the metal in 7. It was off by a mean 122 K (23% of the absolute temperature; +89 K with its sign) in 11 lowest reported temperatures of growth, most of all on the nitrides, against 79 K for guessing their median. In 11 temperatures of decomposition, many only bounds and none on Cu or Ni, it was off by 264 K (51%; +264 K), or 135 K (26%; +84 K) with graphite, against 66 K. Those figures count as 650 °C the 2 that didn't grow below that, and the 7 that didn't decompose (1 with graphite).", "Against the tabulated enthalpies of 26 whole reactions of 12 precursors (halides, carbonyls and RuO₄), for each molecule of precursor, the mean absolute error was 1.57 eV (47% of the mean size) in rev-vdW-DF2, 1.59 (47%) in r²SCAN+rVV10, 1.94 (57%) in optB88-vdW and 1.76 (52%) in RPBE. Every one was too far uphill in every method, so the methods' spread doesn't show this error. VASP repeated three of them in all but RPBE, and was a further 0.05 to 0.36 eV uphill (2% to 13% of the error). In rev-vdW-DF2, 93 differences between them of over 0.3 eV (5.1 on average) were 15% off, and 95% had the right sign. So rev-vdW-DF2 missed our pass mark (0.5 eV and 15%). For 3 that burn two precursors' ligands, the mean absolute error was 5.53 eV (8.9% of the mean size) in rev-vdW-DF2, 4.46 (7.1%) in r²SCAN+rVV10, 5.67 (9.1%) in optB88-vdW and 4.88 (7.8%) in RPBE. So rev-vdW-DF2 missed our pass mark (the same).", "Against 15 barriers of small molecules on Ru, Rh, Ir and NiAl, derived from measurements (three are those of functionals that match molecular beams, one of them RPBE), the mean absolute error was 0.41 eV (46% of the mean size) in rev-vdW-DF2, 0.50 (55%) in r²SCAN+rVV10, 0.35 (39%) in optB88-vdW and 0.16 (18%) in RPBE. On average rev-vdW-DF2 put the 7 from the gas 0.56 eV (77%) too low, the 5 splittings on the surface 0.29 eV (31%) too low and the 3 recombinations 0.28 eV (22%) too high. In rev-vdW-DF2, 29 differences between them of over 0.2 eV (0.87 on average) were 58% off, and 86% had the right sign. So rev-vdW-DF2 missed our pass mark (0.2 eV and 25%, with differences under 50% off and 85% right in sign). RPBE met it. Trends between faces are barely tested. No measured case had a halogen, a precursor or a large ligand, or was on Mo or a silicide.", "Against 9 binding energies of H, O and small molecules on Ru, Rh and Ir, derived from measurements, the mean absolute error was 0.33 eV (29% of the mean size) in rev-vdW-DF2, 0.49 (43%) in r²SCAN+rVV10, 0.33 (29%) in optB88-vdW and 0.29 (25%) in RPBE. In rev-vdW-DF2, all of them were too strong. RPBE's error is mostly that of NH₃ and two alkanes, which it binds too weakly or not at all. In rev-vdW-DF2, 7 differences between them of over 0.2 eV (0.61 on average) were 25% off, and 100% had the right sign. So rev-vdW-DF2 missed our pass mark (0.2 eV and 25%, with differences under 50% off and 85% right in sign). Trends between faces are barely tested. No measured case had a halogen, a precursor or a large ligand, or was on Mo or a compound."], "this_network": {"fragments": 96, "steps": {"with a saddle": 125, "with no saddle on their lowest proposed path": 5, "with an estimated top": 8, "dropped, since a fragment of theirs falls apart by itself": 2, "left out for want of a value": 1}, "layers": 13, "left_out": ["SiI* + H* → HI* + Si*"]}, "how_steps_are_given": "Each functional's list is the reaction energy and the barrier (electronic, in eV), and log10 of the rate constant per second at 200, 300 and 400 °C. All are for the bare face, and count from reactants that lie apart, so crowding changes them. A rate is the constant times each reactant's coverage, and a landing's is for one site at its dose's pressure. The bonds and the prefactor are rev-vdW-DF2's, and the prefactor goes with the electronic barrier at 300 °C. The lists of fastest steps rank only scissions, chosen transfers and desorption, and not additions or most other reverse steps, which may be faster.", "cycle": {"simulation": "rev-vdW-DF2's at 400 °C", "outcome": "no growth of TiSi2, with solid SiC favoured", "route": "A closed route for one unit of film, which doesn't run at any useful rate. It's pieced together from the commonest steps in any of that simulation's cycles, with a preference for taking up a co-reactant and for ordinary by-products.", "net": {"reaction": "Ti(CH3)2Cp2(g) + 16 SiH2I2(g) → TiSi2(s) + 2 SiI4(g) + 12 SiI2(g) + 12 CH4(g)", "electronic energy, and free energy at 200, 300 and 400 °C with each gas at 1 bar, in eV": {"rev-vdW-DF2": [1.45, -3.24, -4.5, -5.74], "r²SCAN+rVV10": [4.38, -0.3, -1.57, -2.81], "optB88-vdW": [1.92, -2.76, -4.03, -5.27], "RPBE": [-0.27, -4.95, -6.21, -7.45]}, "agreement": "The functionals agree on the sign at 300 °C, where they differ by up to 4.64 eV, or 114% of its mean size.", "by_other_methods": {"about": "Enthalpy at 298 K, partly from measurement. The gases and the solid's free atoms are in each method, in Gaussians, with rev-vdW-DF2's vibrations. The atoms condense by their elements' measured enthalpies of sublimation (CRC Handbook, 2000), and a compound forms from its elements in rev-vdW-DF2. It has no spin–orbit coupling, whose lowering of a heavy atom would put deposition further downhill. No rate or simulation uses it. Against the tabulated enthalpies of 12 reductions of gaseous halides and oxides by H₂, the mean absolute error was 0.46 eV (20% of the mean size) in ωB97M-V, 0.55 (23%) in ωB97M(2) and 0.35 (15%) in CCSD(T). So ωB97M-V missed our pass mark (0.5 eV and 15%). On the 26 reactions by which the slabs' methods were checked, the mean absolute error was 0.72 eV (21% of the mean size) in ωB97M-V, 0.85 (25%) in ωB97M(2) and 0.32 (9.4%) in CCSD(T). On the 3 that burn ligands, the mean absolute error was 1.68 eV (2.7% of the mean size) in ωB97M-V, 1.68 (2.7%) in ωB97M(2) and 0.32 (2.1%) in CCSD(T) (on the 1 that gave a value). No scored case had Rh or Ir.", "enthalpy_at_25_°C_eV": {"CCSD(T)": 5.26, "ωB97M-V": 4.39, "ωB97M(2)": 5.07}}}, "doses": [{"dose": "Ti(CH3)2Cp2", "sum": "Ti(CH3)2Cp2(g) + 32 CCHC* + 2 Si* → TiSi2(s) + 12 CH4(g) + 48 C2*", "steps": [{"step": "Ti(CH3)2Cp2(g) → Ti(CH3)2Cp2*", "rev-vdW-DF2": [-1.87, 0.0, 3.7, 3.7, 3.7], "r²SCAN+rVV10": [-1.99, 0.0, 3.7, 3.7, 3.7], "optB88-vdW": [-1.94, 0.0, 3.7, 3.7, 3.7], "RPBE": [-0.45, 0.0, 3.0, 2.3, 1.9]}, {"step": "Ti(CH3)2Cp2* → Ti(CH3)Cp2* + CH3*", "rev-vdW-DF2": [-1.23, 0.45, 9.3, 10.1, 10.6], "r²SCAN+rVV10": [-1.17, 0.33, 10.6, 11.2, 11.6], "optB88-vdW": [-1.11, 0.39, 10.0, 10.7, 11.1], "RPBE": [-0.49, 0.11, 13.0, 13.1, 13.1], "bonds_at_the_saddle": "Ti–C 3.60 Å", "log10_prefactor": 14.1}, {"step": "Ti(CH3)Cp2* → Ti(CH3)(Cp)* + (Cp)*", "rev-vdW-DF2": [-1.5, 0.17, 11.1, 11.5, 11.7], "r²SCAN+rVV10": [-1.54, 0.14, 11.5, 11.7, 11.9], "optB88-vdW": [-1.46, 0.15, 11.3, 11.6, 11.8], "RPBE": [-1.6, 0.08, 12.0, 12.2, 12.3], "bonds_at_the_saddle": "Ti–C 2.86 Å", "log10_prefactor": 12.9}, {"step": "Ti(CH3)(Cp)* → Ti(Cp)* + CH3*", "rev-vdW-DF2": [0.67, 1.04, 2.2, 4.1, 5.5], "r²SCAN+rVV10": [0.58, 1.16, 1.0, 3.1, 4.6], "optB88-vdW": [0.65, 1.04, 2.2, 4.1, 5.4], "RPBE": [0.54, 1.05, 2.1, 4.1, 5.4], "bonds_at_the_saddle": "Ti–C 3.96 Å", "log10_prefactor": 13.3}, {"step": "Ti(Cp)* → Ti(cyclo[CCHCHCHCH])* + H*", "rev-vdW-DF2": [0.33, 0.92, 4.3, 5.8, 6.8], "r²SCAN+rVV10": [1.05, 2.9, 4.7, 5.9], "optB88-vdW": [0.41, 0.97, 3.8, 5.4, 6.5], "RPBE": [0.66, 1.04, 3.1, 4.8, 6.0], "bonds_at_the_saddle": "C–H 1.71 Å", "log10_prefactor": 13.9}, {"step": "Ti(cyclo[CCHCHCHCH])* → Ti* + cyclo[CCHCHCHCH]*", "note": "Its top is the highest of several saddles.", "rev-vdW-DF2": [0.44, 1.86, -6.2, -2.8, -0.4], "r²SCAN+rVV10": [0.49, 1.84, -6.0, -2.6, -0.2], "optB88-vdW": [0.42, 1.77, -5.2, -2.0, 0.3], "RPBE": [0.55, 1.83, -5.9, -2.5, -0.1], "bonds_at_the_saddle": "Ti–C 3.77 Å", "log10_prefactor": 13.6}, {"step": "Ti* → Ti(s)", "reaction_energy_eV": {"rev-vdW-DF2": -0.28, "r²SCAN+rVV10": -0.21, "optB88-vdW": -0.27, "RPBE": -0.27}}, {"step": "1/2 Ti(s) + Si* → 1/2 TiSi2(s)", "times": "2", "reaction_energy_eV": {"rev-vdW-DF2": -0.21, "r²SCAN+rVV10": -0.22, "optB88-vdW": -0.13, "RPBE": -0.18}}, {"step": "Ti(Cp)* + (Cp)* → TiCp2*", "rev-vdW-DF2": [0.14, 0.88, 2.7, 4.3, 5.4], "r²SCAN+rVV10": [0.23, 1.07, 0.6, 2.6, 4.0], "optB88-vdW": [0.17, 0.86, 2.8, 4.5, 5.6], "RPBE": [0.41, 1.01, 1.3, 3.2, 4.5], "bonds_at_the_saddle": "Ti–C 3.44 Å", "log10_prefactor": 12.1}, {"step": "TiCp2* → Ti(cyclo[CCHCHCHCH])(Cp)* + H*", "rev-vdW-DF2": [0.03, 0.88, 4.8, 6.2, 7.2], "r²SCAN+rVV10": [0.04, 0.93, 4.3, 5.8, 6.8], "optB88-vdW": [0.02, 0.93, 4.3, 5.8, 6.8], "RPBE": [0.04, 0.94, 4.1, 5.6, 6.7], "bonds_at_the_saddle": "C–H 1.61 Å", "log10_prefactor": 13.9}, {"step": "Ti(cyclo[CCHCHCHCH])(Cp)* → Ti(Cp)* + cyclo[CCHCHCHCH]*", "rev-vdW-DF2": [-0.05, 0.58, 6.6, 7.7, 8.5], "r²SCAN+rVV10": [-0.15, 0.6, 6.4, 7.5, 8.3], "optB88-vdW": [-0.04, 0.63, 6.1, 7.3, 8.1], "RPBE": [-0.14, 0.48, 7.7, 8.6, 9.2], "bonds_at_the_saddle": "Ti–C 3.05 Å", "log10_prefactor": 12.8}, {"step": "cyclo[CCHCHCHCH]* → cyclo[CCCHCHCH]* + H*", "times": "2", "rev-vdW-DF2": [0.05, 0.95, 4.8, 6.3, 7.3], "r²SCAN+rVV10": [0.01, 0.94, 4.9, 6.4, 7.4], "optB88-vdW": [0.09, 1.03, 3.9, 5.5, 6.7], "RPBE": [0.23, 1.13, 2.9, 4.7, 6.0], "bonds_at_the_saddle": "C–H 1.44 Å", "log10_prefactor": 14.6}, {"step": "cyclo[CCCHCHCH]* → CCHCHCHC*", "times": "2", "rev-vdW-DF2": [0.48, 1.59, -2.8, 0.1, 2.1], "r²SCAN+rVV10": [0.45, 1.65, -3.4, -0.4, 1.7], "optB88-vdW": [0.42, 1.56, -2.5, 0.3, 2.3], "RPBE": [0.53, 1.6, -2.9, 0.0, 2.0], "bonds_at_the_saddle": "C–C 2.03 Å", "log10_prefactor": 14.1}, {"step": "CCHCHCHC* → CHCHCHC* + C*", "times": "2", "rev-vdW-DF2": [0.32, 1.74, -4.6, -1.5, 0.7], "r²SCAN+rVV10": [0.25, 1.85, -5.8, -2.4, -0.1], "optB88-vdW": [0.25, 1.71, -4.2, -1.2, 1.0], "RPBE": [0.42, 1.89, -6.2, -2.8, -0.4], "bonds_at_the_saddle": "C–C 2.35 Å", "log10_prefactor": 13.8}, {"step": "CHCHCHC* → CCHCHC* + H*", "times": "2", "rev-vdW-DF2": [0.52, 1.0, 3.7, 5.4, 6.6], "r²SCAN+rVV10": [0.62, 1.13, 2.3, 4.2, 5.5], "optB88-vdW": [0.52, 1.06, 3.1, 4.9, 6.1], "RPBE": [0.6, 1.09, 2.7, 4.5, 5.8], "bonds_at_the_saddle": "C–H 1.61 Å", "log10_prefactor": 14.2}, {"step": "CCHCHC* → CHCHC* + C*", "times": "2", "rev-vdW-DF2": [0.52, 1.6, -3.3, -0.4, 1.6], "r²SCAN+rVV10": [0.39, 1.67, -4.0, -1.0, 1.1], "optB88-vdW": [0.39, 1.52, -2.5, 0.2, 2.2], "RPBE": [0.56, 1.71, -4.5, -1.4, 0.8], "bonds_at_the_saddle": "C–C 2.43 Å", "log10_prefactor": 13.6}, {"step": "CHCHC* → CCHC* + H*", "times": "2", "rev-vdW-DF2": [0.26, 0.92, 4.6, 6.1, 7.2], "r²SCAN+rVV10": [0.33, 1.04, 3.4, 5.1, 6.3], "optB88-vdW": [0.27, 0.98, 4.0, 5.6, 6.7], "RPBE": [0.34, 1.03, 3.5, 5.2, 6.4], "bonds_at_the_saddle": "C–H 1.66 Å", "log10_prefactor": 14.2}, {"step": "CCHC* → CHC* + C*", "times": "34", "rev-vdW-DF2": [0.67, 1.49, -1.9, 0.9, 2.8], "r²SCAN+rVV10": [0.6, 1.52, -2.1, 0.6, 2.6], "optB88-vdW": [0.59, 1.47, -1.6, 1.1, 2.9], "RPBE": [0.82, 1.59, -2.9, 0.0, 2.1], "bonds_at_the_saddle": "C–C 2.12 Å", "log10_prefactor": 14.0}, {"step": "CHC* → C2* + H*", "times": "34", "rev-vdW-DF2": [0.15, 0.93, 4.2, 5.8, 6.9], "r²SCAN+rVV10": [0.16, 0.99, 3.6, 5.3, 6.5], "optB88-vdW": [0.17, 0.98, 3.7, 5.3, 6.5], "RPBE": [0.21, 1.0, 3.5, 5.2, 6.4], "bonds_at_the_saddle": "C–H 1.62 Å", "log10_prefactor": 14.0}, {"step": "C* + H* → CH*", "times": "10", "rev-vdW-DF2": [-0.74, 0.79, 4.6, 6.1, 7.1], "r²SCAN+rVV10": [-0.84, 0.88, 3.7, 5.3, 6.4], "optB88-vdW": [-0.7, 0.91, 3.4, 5.0, 6.2], "RPBE": [-0.85, 0.72, 5.5, 6.8, 7.7], "bonds_at_the_saddle": "C–H 1.71 Å", "log10_prefactor": 13.1}, {"step": "CH* + H* → CH2*", "times": "10", "rev-vdW-DF2": [-0.16, 0.63, 6.7, 7.8, 8.7], "r²SCAN+rVV10": [-0.13, 0.75, 5.5, 6.8, 7.8], "optB88-vdW": [-0.1, 0.73, 5.7, 7.0, 8.0], "RPBE": [-0.25, 0.57, 7.4, 8.4, 9.2], "bonds_at_the_saddle": "C–H 1.66 Å", "log10_prefactor": 13.4}, {"step": "CH2* + H* → CH3*", "times": "10", "rev-vdW-DF2": [-0.02, 0.78, 4.4, 5.9, 6.9], "r²SCAN+rVV10": [-0.04, 0.8, 4.1, 5.7, 6.7], "optB88-vdW": [-0.06, 0.77, 4.5, 5.9, 7.0], "RPBE": [-0.19, 0.7, 5.2, 6.6, 7.5], "bonds_at_the_saddle": "C–H 1.67 Å", "log10_prefactor": 12.7}, {"step": "CH3* + H* → CH4*", "times": "12", "rev-vdW-DF2": [-0.33, 0.63, 7.4, 8.5, 9.3], "r²SCAN+rVV10": [-0.35, 0.66, 7.1, 8.3, 9.1], "optB88-vdW": [-0.35, 0.63, 7.4, 8.5, 9.4], "RPBE": [0.54, 8.4, 9.3, 10.0], "bonds_at_the_saddle": "C–H 1.75 Å", "log10_prefactor": 14.1}, {"step": "CH4* → CH4(g)", "times": "12", "rev-vdW-DF2": [0.44, 0.44, 9.9, 10.6, 11.0], "r²SCAN+rVV10": [9.2, 10.0, 10.5], "optB88-vdW": [0.46, 0.46, 9.8, 10.4, 10.9], "RPBE": [0.04, 0.04, 13.0, 13.1, 13.1], "log10_prefactor": 14.5}, {"step": "2 C* → C2*", "times": "14", "rev-vdW-DF2": [-0.7, 0.98, 2.5, 4.3, 5.5], "r²SCAN+rVV10": [-0.61, 1.2, 0.1, 2.3, 3.9], "optB88-vdW": [-0.44, 1.04, 1.8, 3.7, 5.0], "RPBE": [-0.84, 0.9, 3.3, 5.0, 6.1], "bonds_at_the_saddle": "C–C 2.20 Å", "log10_prefactor": 12.9}]}, {"dose": "SiH2I2", "sum": "16 SiH2I2(g) + 48 C2* → 2 SiI4(g) + 12 SiI2(g) + 32 CCHC* + 2 Si*", "steps": [{"step": "SiH2I2(g) → SiH2I2*", "times": "16", "rev-vdW-DF2": [-2.29, 0.0, 4.7, 4.6, 4.6], "r²SCAN+rVV10": [-2.24, 0.0, 4.7, 4.6, 4.6], "optB88-vdW": [-2.28, 0.0, 4.7, 4.6, 4.6], "RPBE": [-0.97, 0.0, 4.7, 4.6, 4.6]}, {"step": "SiH2I2* → SiH2I* + I*, with no saddle by assumption", "times": "16", "note": "Many starts of SiH2I2* fell apart as they relaxed on the learned potential PET-MAD, so the simulation lets it split and rejoin with no saddle, beside any path that has one. DFT didn't test that.", "reaction_energy_eV": {"rev-vdW-DF2": -1.09, "r²SCAN+rVV10": -1.14, "optB88-vdW": -1.1, "RPBE": -1.15}}, {"step": "SiH2I* → SiH2* + I*", "times": "16", "note": "Its lowest proposed path had no saddle. Any further barrier is the height of a pose on that path over the lowest one.", "rev-vdW-DF2": [-0.71, 0.0, 13.0, 13.1, 13.1], "r²SCAN+rVV10": [-0.92, 0.0, 13.0, 13.1, 13.1], "optB88-vdW": [-0.72, 0.0, 13.0, 13.1, 13.1], "RPBE": [-0.81, 0.0, 13.0, 13.1, 13.1], "log10_prefactor": 13.1}, {"step": "C2* → 2 C*", "times": "16", "rev-vdW-DF2": [0.7, 1.68, -4.4, -1.4, 0.8], "r²SCAN+rVV10": [0.61, 1.81, -5.9, -2.6, -0.2], "optB88-vdW": [0.44, 1.49, -2.4, 0.3, 2.2], "RPBE": [0.84, 1.74, -5.1, -1.9, 0.4], "bonds_at_the_saddle": "C–C 2.20 Å", "log10_prefactor": 13.4}, {"step": "SiH2* → SiH* + H*", "times": "16", "rev-vdW-DF2": [0.02, 0.31, 10.5, 11.0, 11.4], "r²SCAN+rVV10": [0.13, 0.35, 10.1, 10.7, 11.1], "optB88-vdW": [0.03, 0.34, 10.2, 10.7, 11.2], "RPBE": [0.09, 0.32, 10.4, 10.9, 11.3], "bonds_at_the_saddle": "Si–H 2.15 Å", "log10_prefactor": 13.7}, {"step": "SiH* → Si* + H*", "times": "16", "rev-vdW-DF2": [-0.06, 0.19, 11.5, 11.9, 12.1], "r²SCAN+rVV10": [-0.04, 0.22, 11.2, 11.6, 11.8], "optB88-vdW": [-0.04, 0.22, 11.2, 11.6, 11.8], "RPBE": [-0.04, 0.19, 11.6, 11.9, 12.1], "bonds_at_the_saddle": "Si–H 1.98 Å", "log10_prefactor": 13.5}, {"step": "C2* + H* → CHC*", "times": "32", "rev-vdW-DF2": [-0.15, 0.78, 5.1, 6.6, 7.6], "r²SCAN+rVV10": [-0.16, 0.83, 4.6, 6.1, 7.2], "optB88-vdW": [-0.17, 0.81, 4.7, 6.2, 7.3], "RPBE": [-0.21, 0.79, 5.0, 6.5, 7.5], "bonds_at_the_saddle": "C–H 1.62 Å", "log10_prefactor": 13.4}, {"step": "CHC* + C* → CCHC*", "times": "32", "rev-vdW-DF2": [-0.67, 0.82, 3.7, 5.3, 6.4], "r²SCAN+rVV10": [-0.6, 0.92, 2.6, 4.4, 5.6], "optB88-vdW": [-0.59, 0.88, 3.1, 4.8, 6.0], "RPBE": [-0.82, 0.77, 4.3, 5.7, 6.8], "bonds_at_the_saddle": "C–C 2.12 Å", "log10_prefactor": 12.5}, {"step": "Si* + I* → SiI*", "times": "14", "note": "Its lowest proposed path had no saddle. Any further barrier is the height of a pose on that path over the lowest one.", "rev-vdW-DF2": [7.5, 8.6, 9.3], "r²SCAN+rVV10": [0.52, 0.52, 7.4, 8.5, 9.2], "optB88-vdW": [0.56, 0.56, 7.0, 8.1, 8.9], "RPBE": [0.53, 0.54, 7.3, 8.4, 9.1], "log10_prefactor": 13.1}, {"step": "SiI* + I* → SiI2*", "times": "14", "note": "In DFT further bonds parted beyond its top.", "rev-vdW-DF2": [1.29, 1.29, -0.7, 1.7, 3.5], "r²SCAN+rVV10": [1.4, 1.4, -1.9, 0.8, 2.7], "optB88-vdW": [1.26, 1.26, -0.4, 2.0, 3.8], "RPBE": [1.21, 1.21, 0.1, 2.4, 4.1], "bonds_at_the_saddle": "Si–I 2.84 Å", "log10_prefactor": 13.1}, {"step": "SiI2* + I* → SiI3*", "times": "2", "rev-vdW-DF2": [0.37, 0.4, 8.4, 9.1, 9.6], "r²SCAN+rVV10": [0.46, 7.2, 8.2, 8.8], "optB88-vdW": [0.44, 0.46, 7.8, 8.6, 9.2], "RPBE": [0.53, 0.56, 6.6, 7.7, 8.4], "bonds_at_the_saddle": "I–Si 3.16 Å", "log10_prefactor": 12.6}, {"step": "SiI3* + I* → SiI4(g)", "times": "2", "note": "No minimum was found for SiI4*, whose pieces stand for it.", "rev-vdW-DF2": [4.29, 4.29, -28.5, -20.7, -15.3], "r²SCAN+rVV10": [4.25, 4.25, -28.1, -20.4, -15.0], "optB88-vdW": [4.36, 4.36, -29.1, -21.2, -15.7], "RPBE": [2.66, 2.66, -11.1, -6.3, -3.0], "log10_prefactor": 17.1}, {"step": "SiI2* → SiI2(g)", "times": "12", "rev-vdW-DF2": [3.09, 3.09, -14.7, -9.2, -5.3], "r²SCAN+rVV10": [3.36, 3.36, -17.6, -11.5, -7.3], "optB88-vdW": [3.09, 3.09, -14.7, -9.2, -5.3], "RPBE": [2.15, 2.15, -4.7, -0.9, 1.7], "log10_prefactor": 18.0}]}]}, "competing_reactions": {"fastest_steps_of_each_reactant_and_ligand": {"Ti(CH3)2Cp2*": [{"step": "Ti(CH3)2Cp2* → Ti(CH3)Cp2* + CH3*", "values": "as above"}, {"step": "Ti(CH3)2Cp2* + H* → Ti(CH3)2(Cp)* + CpH*", "note": "Its top isn't a converged saddle, but is held where a learned potential's was.", "rev-vdW-DF2": [-1.42, 6.8, 7.7, 8.3], "r²SCAN+rVV10": [-1.38, 0.47, 7.1, 8.0, 8.6], "optB88-vdW": [-1.24, 6.7, 7.6, 8.3], "RPBE": [-0.69, 6.7, 7.6, 8.3], "log10_prefactor": 12.1}, {"step": "Ti(CH3)2Cp2* → Ti(CH2)(CH3)Cp2* + H*", "rev-vdW-DF2": [-0.13, 0.77, 5.5, 6.7, 7.5], "r²SCAN+rVV10": [0.02, 0.83, 4.9, 6.2, 7.1], "optB88-vdW": [0.08, 0.81, 5.1, 6.4, 7.3], "RPBE": [1.11, 1.11, 1.7, 3.3, 4.5], "bonds_at_the_saddle": "C–H 1.80 Å", "log10_prefactor": 13.5}, {"step": "Ti(CH3)2Cp2* → Ti(CH3)2Cp2(g)", "rev-vdW-DF2": [1.87, 1.87, -1.4, 2.0, 4.3], "r²SCAN+rVV10": [1.99, 1.99, -2.7, 0.9, 3.4], "optB88-vdW": [1.94, 1.94, -2.2, 1.3, 3.7], "RPBE": [0.45, 0.45, 13.0, 13.1, 13.1], "log10_prefactor": 18.4}], "SiH2I2*": [{"step": "SiH2I2* → SiH2I* + I*", "rev-vdW-DF2": [-1.09, 0.08, 11.6, 11.7, 11.8], "r²SCAN+rVV10": [-1.14, 0.04, 12.1, 12.1, 12.2], "optB88-vdW": [-1.1, 0.1, 11.4, 11.6, 11.7], "RPBE": [-1.15, 0.07, 11.8, 11.9, 12.0], "bonds_at_the_saddle": "I–Si 3.33 Å", "log10_prefactor": 12.5}, {"step": "SiH2I2* → SiHI2* + H*", "rev-vdW-DF2": [-0.53, 0.33, 10.3, 10.9, 11.2], "r²SCAN+rVV10": [-0.53, 0.36, 10.1, 10.6, 11.1], "optB88-vdW": [-0.48, 0.4, 9.6, 10.3, 10.7], "RPBE": [0.37, 10.0, 10.6, 11.0], "bonds_at_the_saddle": "Si–H 2.12 Å", "log10_prefactor": 13.8}, {"step": "SiH2I2* → SiH2I2(g)", "rev-vdW-DF2": [2.29, 2.29, -6.8, -2.7, 0.1], "r²SCAN+rVV10": [2.24, 2.24, -6.3, -2.3, 0.5], "optB88-vdW": [2.28, 2.28, -6.8, -2.7, 0.2], "RPBE": [0.97, 0.97, 7.2, 8.8, 10.0], "log10_prefactor": 17.4}], "CH3*": [{"step": "CH3* → CH2* + H*", "rev-vdW-DF2": [0.02, 0.8, 5.5, 6.7, 7.6], "r²SCAN+rVV10": [0.04, 0.84, 5.0, 6.3, 7.3], "optB88-vdW": [0.06, 0.83, 5.1, 6.4, 7.4], "RPBE": [0.19, 0.89, 4.5, 5.9, 6.9], "bonds_at_the_saddle": "C–H 1.67 Å", "log10_prefactor": 13.7}, {"step": "CH3* → CH3(g)", "rev-vdW-DF2": [2.33, 2.33, -7.0, -2.9, -0.1], "r²SCAN+rVV10": [2.25, 2.25, -6.2, -2.2, 0.5], "optB88-vdW": [2.3, 2.3, -6.7, -2.7, 0.2], "RPBE": [1.8, 1.8, -1.4, 1.7, 3.9], "log10_prefactor": 17.5}], "(Cp)*": [{"step": "(Cp)* → cyclo[CCHCHCHCH]* + H*", "rev-vdW-DF2": [0.13, 1.44, -1.1, 1.3, 2.9], "r²SCAN+rVV10": [0.13, 1.53, -2.1, 0.5, 2.3], "optB88-vdW": [0.15, 1.53, -2.1, 0.5, 2.3], "RPBE": [0.32, 1.64, -3.3, -0.5, 1.4], "bonds_at_the_saddle": "C–H 1.67 Å", "log10_prefactor": 13.9}]}, "the_precursor_alone": {"about": "One dose and purge of the precursor on the clean face at 400 °C, in rev-vdW-DF2's simulation.", "gases_given_off_less_taken_up_per_nm2": {"H2(g)": 7.7, "Ti(CH3)2Cp2(g)": -1.3, "CH4(g)": 0.016}, "left_on_each_nm2": {"Si*": 3.4, "C2*": 3.0, "cyclo[CCCHCHCH]*": 1.3, "CCHC*": 0.52, "CCHCHC*": 0.26, "Ti(cyclo[CCHCHCHCH])*": 0.064}, "one_of_its_routes": "TiSi2(s) + Ti(CH3)2Cp2(g) → 2 TiSi(s) + 2 cyclo[CCCHCHCH]* + 5 H2(g) + C2*", "steps": [{"step": "Ti(CH3)2Cp2(g) → Ti(CH3)2Cp2*", "values": "as above"}, {"step": "Ti(CH3)2Cp2* → Ti(CH3)Cp2* + CH3*", "values": "as above"}, {"step": "Ti(CH3)Cp2* → Ti(CH3)(Cp)* + (Cp)*", "values": "as above"}, {"step": "Ti(CH3)(Cp)* → Ti(Cp)* + CH3*", "values": "as above"}, {"step": "CH3* → CH2* + H*", "times": "2", "values": "as above"}, {"step": "CH2* → CH* + H*", "times": "2", "rev-vdW-DF2": [0.16, 0.8, 5.6, 7.0, 7.9], "r²SCAN+rVV10": [0.13, 0.88, 4.8, 6.2, 7.3], "optB88-vdW": [0.1, 0.83, 5.3, 6.7, 7.6], "RPBE": [0.25, 0.82, 5.4, 6.7, 7.7], "bonds_at_the_saddle": "C–H 1.66 Å", "log10_prefactor": 13.9}, {"step": "CH* → C* + H*", "times": "2", "rev-vdW-DF2": [0.74, 1.53, -1.9, 0.7, 2.6], "r²SCAN+rVV10": [0.84, 1.72, -4.0, -1.0, 1.1], "optB88-vdW": [0.7, 1.61, -2.8, 0.0, 2.0], "RPBE": [0.85, 1.56, -2.3, 0.4, 2.3], "bonds_at_the_saddle": "C–H 1.71 Å", "log10_prefactor": 14.2}, {"step": "2 C* → C2*", "values": "as above"}, {"step": "Ti(Cp)* → Ti(cyclo[CCHCHCHCH])* + H*", "values": "as above"}, {"step": "Ti(cyclo[CCHCHCHCH])* → Ti* + cyclo[CCHCHCHCH]*", "values": "as above"}, {"step": "Ti* → Ti(s)", "values": "as above"}, {"step": "Ti(Cp)* + (Cp)* → TiCp2*", "values": "as above"}, {"step": "TiCp2* → Ti(cyclo[CCHCHCHCH])(Cp)* + H*", "values": "as above"}, {"step": "Ti(cyclo[CCHCHCHCH])(Cp)* → Ti(Cp)* + cyclo[CCHCHCHCH]*", "values": "as above"}, {"step": "cyclo[CCHCHCHCH]* → cyclo[CCCHCHCH]* + H*", "times": "2", "values": "as above"}, {"step": "2 H* → H2*", "times": "5", "rev-vdW-DF2": [0.09, 0.53, 7.7, 8.7, 9.4], "r²SCAN+rVV10": [0.08, 8.0, 8.9, 9.5], "optB88-vdW": [0.07, 0.58, 7.2, 8.2, 9.0], "RPBE": [0.02, 0.5, 8.0, 8.9, 9.6], "bonds_at_the_saddle": "H–H 1.12 Å", "log10_prefactor": 13.3}, {"step": "H2* → H2(g)", "times": "5", "rev-vdW-DF2": [0.39, 0.39, 10.4, 10.9, 11.3], "r²SCAN+rVV10": [0.43, 0.43, 9.9, 10.5, 11.0], "optB88-vdW": [0.38, 0.38, 10.4, 11.0, 11.3], "RPBE": [0.17, 0.17, 12.7, 12.8, 12.9], "log10_prefactor": 14.3}, {"step": "TiSi2(s) → TiSi(s) + Si*", "times": "2", "reaction_energy_eV": {"r²SCAN+rVV10": -0.6, "optB88-vdW": -0.61, "RPBE": -0.53}}, {"step": "1/2 Ti(s) + Si* → 1/2 TiSi2(s)", "times": "2", "values": "as above"}]}, "by_thermodynamics": {"about": "Each reactant's most favourable overall reaction by itself or with the film, whatever its rate, among the calculated solids and this network's gases, by rev-vdW-DF2's free energy at 300 °C.", "Ti(CH3)2Cp2": {"reaction": "11/3 TiSi2(s) + Ti(CH3)2Cp2(g) → 22/3 SiC(s) + 14/3 TiC(s) + 8 H2(g)", "electronic energy, and free energy at 200, 300 and 400 °C with each gas at 1 bar, in eV": {"rev-vdW-DF2": [-6.19, -11.1, -11.76, -12.43], "r²SCAN+rVV10": [-6.89, -11.8, -12.46, -13.13], "optB88-vdW": [-7.34, -12.25, -12.91, -13.58], "RPBE": [-2.27, -7.18, -7.84, -8.51]}, "agreement": "The functionals agree on the sign at 300 °C, where they differ by up to 5.07 eV, or 45% of its mean size."}, "SiH2I2": {"reaction": "1/2 TiSi2(s) + SiH2I2(g) → 2 Si(s) + 1/2 TiI4(g) + H2(g)", "electronic energy, and free energy at 200, 300 and 400 °C with each gas at 1 bar, in eV": {"rev-vdW-DF2": [-0.34, -0.53, -0.57, -0.6], "r²SCAN+rVV10": [-0.32, -0.55, -0.59], "optB88-vdW": [-0.55, -0.74, -0.78, -0.82], "RPBE": [-0.18, -0.37, -0.41, -0.44]}}}, "decomposition_in_the_gas": {"method": "Single points in Gaussian bases in our DFT code, on PBE0-D3(BJ) structures, for the single steps that a search with the learned potential OrbMol-v2 found likeliest. Saddles have transition-state theory's rates, and bonds that break without one a ceiling, from rejoining at every collision. The rates are for 10 Pa of the vapour in 100 Pa of N2, and are forward ones alone, so less is lost where the products rejoin. Surfaces, chains and routes of several steps aren't counted, and can be far faster. Against 5 measured rates of silanes' and aluminium alkyls' eliminations at high pressure, the rates were off by a mean factor of 18.1 in ωB97M-V, 19.8 in PBE0-D3(BJ) and 86.0 in r²SCAN-D4. As free-energy barriers, in ωB97M-V, 8 differences between them of over 0.2 eV (0.68 on average) were 29% off, and 100% had the right sign. So ωB97M-V missed our pass mark (tenfold, with differences under 50% off and 85% right in sign). No transition metal's rate was checked, nor the slowing at low pressure. These rates aren't in the simulation.", "Ti(CH3)2Cp2": {"fastest_at_400_°C": "Ti(CH3)2Cp2 → Ti(CH3)Cp2 + CH3", "log10 of a ceiling on the calculated channels' forward rate per second at 200, 300 and 400 °C": {"ωB97M-V": [1.0, 4.1, 6.0], "PBE0-D3(BJ)": [1.0, 4.1, 6.0], "r²SCAN-D4": [0.5, 3.6, 5.8], "ωB97M(2)": [-0.6, 2.1, 4.5], "CCSD(T)": [-0.4, 2.2, 4.4]}}, "SiH2I2": {"fastest_at_400_°C": "SiH2I2 → SiHI + HI", "log10 of the calculated channels' forward rate per second at 200, 300 and 400 °C": {"ωB97M-V": [-13.2, -8.7, -5.7], "PBE0-D3(BJ)": [-14.2, -9.5, -6.2], "r²SCAN-D4": [-14.1, -9.3, -6.1], "ωB97M(2)": [-13.8, -9.3, -6.1], "CCSD(T)": [-13.5, -9.0, -5.8]}}}}, "simulated_growth": {"about": "Simulated every 25 °C. Growth is the metal's atoms a nm² in the last cycle, and counts from 0.15. It's unlimited, as in chemical vapour deposition, if it's over 30 or if a dose of the precursor by itself still deposits over a quarter as much after 200 to 1,900 s of it, on the shared steps, which lack any traps or routes that this cycle's add. That deposit may then still be changing, by tenfold or more. What one reactant deposits otherwise is named at about that share, and etching is a net loss of the metal. Such rates assume an endless supply of gas. Self-limited growth needn't be saturated, since the cycle may clear the residues that stop a reactant by itself. A window is where growth is self-limited, the metal's share of the deposit is within 9 at.% of the film's, the precursor doesn't go on depositing with its residues, and no foreign solid is named. One is named only if it's favoured at the end of every dose (in unlimited growth, of the precursor's), among the elements and the incomplete set of compounds, nearly all binary, that were calculated. The face also has to hold over one atom a nm² of each of its foreign elements, even if only in whole ligands, so a solid may be favoured within a window too. Of several, the one that gains most for each of its atoms is named, though another may be more stable. All four functionals put every checked deposition from a halide, a carbonyl or RuO4 too far uphill, by about half of its enthalpy's mean size, so a lack of growth, or etching, may be false even where they agree.", "doubt": "The precursor's carbon has no sink in the model's main runs, so any that stays shuts the face, and limits the growth by assumption. A lack of deposition by the precursor alone, or a window's upper end, is therefore no sign that it's stable. In the other limit, if its carbon can also become graphite with no barrier, which may be too easy, the precursor alone first goes on depositing at 375 °C in rev-vdW-DF2. Only bare C atoms and chains become graphite, so any other fragments can jam the face, and delay that by over 100 K. Near or below the simulated amounts of Si*, DFT's layers rebuild the face or react, so their saturation is unsure, and a real face may go on reacting.", "rev-vdW-DF2": {"outcomes": {"50 to 100 °C": "no growth of TiSi2, with solid SiC favoured", "125 to 250 °C": "no growth of TiSi2, with solid C favoured", "275 to 650 °C": "no growth of TiSi2, with solid SiC favoured"}, "°C": [100, 150, 200, 250, 300, 350, 400], "Ti in a cycle": [0, 0, 0, 0, 0, 0, 0], "Si in a cycle": [0, 0, 0, 0, 0.0078, 0, 0], "Ti from the precursor alone, with no sink for its carbon": [0, 0, 0, 0, 0.013, 0, 0], "Ti from the precursor alone, if its residues can form solids, and its carbon graphite, with no barrier": [0, 0, 0, 0, 0.013, 0.057, 0.48], "still_changing_in_the_last_cycle": "300 °C", "C left in broken ligands by its first dose": [12, 19, 20, 18, 18, 17, 16], "at_400_°C_where_the_cycles_give_no_growth": {"left_on_each_nm2": {"Si*": 15, "C2*": 7.7, "CCHC*": 0.05}, "most_limiting_step": "The face is still slowly filling with C, of which the doses remove less than they bring."}}, "r²SCAN+rVV10": {"outcomes": {"50 to 100 °C": "no growth of TiSi2, with solid SiC favoured", "125 to 300 °C": "no growth of TiSi2, with solid C favoured", "325 to 350 °C": "no growth of TiSi2, with solid SiC favoured", "375 to 425 °C": "no growth of TiSi2, with solid C favoured", "450 to 650 °C": "no growth of TiSi2, with solid SiC favoured"}, "°C": [100, 150, 200, 250, 300, 350, 400], "Ti in a cycle": [0, 0, 0, 0, 0, 0, 0], "Si in a cycle": [0, 0, 0, 0, 0, 0, 0], "Ti from the precursor alone, with no sink for its carbon": [0, 0, 0, 0, 0.022, 0, 0], "Ti from the precursor alone, if its residues can form solids, and its carbon graphite, with no barrier": [0, 0, 0, 0, 0.021, 0, 0.16], "still_changing_in_the_last_cycle": "275 to 300 °C", "C left in broken ligands by its first dose": [14, 16, 20, 22, 25, 20, 18], "at_400_°C_where_the_cycles_give_no_growth": {"left_on_each_nm2": {"Si*": 14, "C2*": 7.0, "cyclo[CCCHCHCH]*": 0.43, "CCHCHC*": 0.29}}}, "optB88-vdW": {"outcomes": {"50 to 100 °C": "no growth of TiSi2, with solid SiC favoured", "125 to 225 °C": "no growth of TiSi2, with solid C favoured", "250 to 650 °C": "no growth of TiSi2, with solid SiC favoured"}, "°C": [100, 150, 200, 250, 300, 350, 400], "Ti in a cycle": [0, 0, 0, 0, 0, 0, 0], "Si in a cycle": [0, 0, 0, 0, 0, 0, 0], "Ti from the precursor alone, with no sink for its carbon": [0, 0, 0, 0, 0.017, 0, 0], "Ti from the precursor alone, if its residues can form solids, and its carbon graphite, with no barrier": [0, 0, 0, 0, 0.018, 0.19, 0.94], "C left in broken ligands by its first dose": [14, 19, 20, 21, 20, 19, 18], "at_400_°C_where_the_cycles_give_no_growth": {"left_on_each_nm2": {"Si*": 14, "C2*": 7.8, "CCHC*": 0.23}, "most_limiting_step": "The face is still slowly filling with C, of which the doses remove less than they bring."}}, "RPBE": {"outcomes": {"50 to 650 °C": "no growth of TiSi2, with solid SiC favoured"}, "°C": [100, 150, 200, 250, 300, 350, 400], "Ti in a cycle": [0, 0, 0, 0, 0, 0, 0], "Si in a cycle": [0, 0, 0, 0, 0, 0, 0], "Ti from the precursor alone, with no sink for its carbon": [0, 0, 0, 0, 0.01, 0, 0], "Ti from the precursor alone, if its residues can form solids, and its carbon graphite, with no barrier": [0, 0, 0, 0, 0.012, 0, 0], "C left in broken ligands by its first dose": [4.7, 9.8, 8.1, 9.2, 9.8, 9.8, 9.1], "at_400_°C_where_the_cycles_give_no_growth": {"left_on_each_nm2": {"Si*": 14, "C2*": 3.0, "cyclo[CCCHCHCH]*": 0.57}}}, "rev-vdW-DF2, if every adsorbate crowds every other": {"50 °C": "no growth of TiSi2", "75 to 300 °C": "no growth of TiSi2, with solid SiC favoured", "325 to 650 °C": "no growth of TiSi2"}, "rev-vdW-DF2, if a metal atom can join or leave the film with one halogen, as at a kink": {"50 to 100 °C": "no growth of TiSi2, with solid SiC favoured", "125 to 250 °C": "no growth of TiSi2, with solid C favoured", "275 to 650 °C": "no growth of TiSi2, with solid SiC favoured"}}, "one_simulated_cycle": {"about": "Cycle 100 of rev-vdW-DF2's simulation at 400 °C, on each nm². Only the largest amounts are given.", "doses": [{"dose": "Ti(CH3)2Cp2", "gases_given_off_less_taken_up": {}, "left_after_its_purge": {"Si*": 15, "C2*": 7.7}, "change_in_solids": {}}, {"dose": "SiH2I2", "gases_given_off_less_taken_up": {"SiH2I2(g)": -0.014, "SiI2(g)": 0.011, "H2(g)": 0.011}, "left_after_its_purge": {"Si*": 15, "C2*": 7.7, "CCHC*": 0.05}, "change_in_solids": {}}]}, "simulated_window_up_to_400_°C": {"rev-vdW-DF2": "none", "r²SCAN+rVV10": "none", "optB88-vdW": "none", "RPBE": "none", "agreement": "No functional has one.", "rev-vdW-DF2, if every adsorbate crowds every other": "none", "rev-vdW-DF2, if the steps whose tops weren't found have no barrier": "none", "rev-vdW-DF2, if a metal atom can join or leave the film with one halogen, as at a kink": "none"}}